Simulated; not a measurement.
{"title": "the dangling bond of (*Si)₂(*SiF)Si• taking Cl from BCl₃, on Si(100)-(2×1), with one F on each dimer atom", "sort": "a dangling bond's halogenation", "process": "chemical etching, by neutral molecules or atoms in a vacuum, with no ions, light or solvent", "equation": "(*Si)₂(*SiF)Si• + BCl₃(g) → (*Si)₂(*SiF)SiCl + BCl₂(g)", "notation": "A star marks an atom that is bound to the rest of the solid, a dot a dangling bond, and (g) one molecule or atom in the gas.", "surface": "Si(100)-(2×1), with one F on each dimer atom. On the reacting Si atom, F was taken off, which leaves a dangling bond.", "molecules": ["BCl₃, boron trichloride"], "series": [{"series": "A dangling bond takes a halogen from a molecule (the surface: Si(100)-(2×1), with one F on each dimer atom; the site: 1; the atom's end groups: none; the atom's bonds to the solid: 3)", "what_changes": "the etchant", "here": "BCl₃"}, {"series": "A dangling bond takes a halogen from a molecule (the etchant: BCl₃; the atom's end groups: none; the atom's bonds to the solid: 3)", "what_changes": "the surface and its site", "here": "Si(100)-(2×1), with one F on each dimer atom; site 1; (*Si)₂(*SiF)Si"}], "method": {"slab": "The slab was cut from the bulk crystal, with 7 atomic layers and an H-capped back. The lowest 2 layers and their H are held. For this record DFT relaxed all but the 32 held atoms of the slab's 79 (Si₅₆H₁₆F₇), in a periodic cell of 10.87 by 10.87 Å at 90° (1.18 nm²) that is 22.5 Å high.", "dft": "Plane-wave PAW DFT, with a cutoff of 570 eV (around which the plane waves fade out), a 2×2 mesh of k-points shifted from Γ by 0.5 and 0.5 of a step, Gaussian smearing of 0.01 eV and a dipole correction. Each gas is one molecule in a box, at the same cutoff. Structures were converged on r²SCAN+rVV10's own forces, to 0.03 eV/Å unless a doubt says otherwise, by our optimiser, in which a learned potential only chooses the next point. Each energy is then a single point with a search for lower electronic states, magnetic ones included. The values in HSE06-D3(BJ), rev-vdW-DF2 and RPBE are such single points on r²SCAN+rVV10's structures, and not those methods' own minima or saddles. RPBE has no dispersion term, so can put a state that dispersion binds, as it does a large adsorbed molecule, far too high.", "search": "Paths were searched with the potential PET-MAD (PET-MAD-S 1.6, learned from r²SCAN without spin), with D3(BJ) added. From 1 choice of reacting atoms it relaxed 240 poses with the bonds half made, tried to climb from 48 of them to saddles, and drove the bonds from 78 other starts, and found 0 paths. A path, or another reaction altogether, may exist. Beside those counts, a second search from 40 new starts, with another learned potential, offered DFT no further path. The lowest product was also sought by a second search, from new starts.", "zero_point_terms": "They are harmonic, from the vibrations of 8 atoms at and around the reacting bonds, with all the others held."}, "known_errors": ["For five abstractions of H from silanes and germane by H or Br atoms in the gas, whose measured activation energies are 0.03 to 0.22 eV, r²SCAN+rVV10 and HSE06-D3(BJ) gave no barrier, and CCSD(T) on r²SCAN+rVV10's paths was 67% too low, so all missed our mark.", "In a random 44 steps with a whole barrier, a harder search from another seed moved that by a mean 0.04 eV (3%), and lowered no highest saddle by over 0.05 eV, but in two it found only a barrier 0.3 or 0.5 eV (5 or 48%) higher. Of eight with a partial or stray path, it lowered one by 1.05 eV (75% of those barriers' mean). Of 11 with no barrier, it gave a saddle in one. ", "Energies are electronic ones, extrapolated to no smearing, with no zero-point, thermal or entropy terms and no spin–orbit coupling. They hold for this slab and coverage, and the slab's size wasn't varied for this case."], "doubts": ["Semilocal DFT spreads an unpaired electron too widely, which usually lowers a radical's barriers, and can remove them."], "reacting_bonds": {"mechanism_searched": "The reacting Si atom takes Cl from the molecule, whose rest leaves as a radical.", "where_the_product's_search_began": "directly", "bonds_to_form": ["Si49–Cl81"], "bonds_to_break": ["Cl81–B80"]}, "outcome": "No path for this step was found, so the barrier is unknown. The search ended thus: “The search with the potential found no path.” The product is the lowest that a separate search with the potential found, relaxed by DFT.", "values": [{"quantity": "barrier", "definition": "No path was found.", "eV": null}, {"quantity": "reaction energy", "definition": "The energy of the products apart less that of the reactants apart. It's negative where the step releases energy.", "eV": {"r²SCAN+rVV10": 0.89, "HSE06-D3(BJ)": 0.95, "rev-vdW-DF2": 0.96, "RPBE": 1.03}, "agreement": "The slab's 3 methods with dispersion agree on the sign, and span 0.07 eV, or 8% of r²SCAN+rVV10's value. RPBE, without dispersion, has the same sign as r²SCAN+rVV10.", "zero_point_term_to_add_eV": {"r²SCAN+rVV10": -0.04}}], "states": {"about": "All of these are r²SCAN+rVV10's, unless a key names another method. An atom's number is its place in the cell, and a bonded neighbour is any atom within about 1.3 times the sum of the covalent radii, which at a saddle can be a mere contact. Bader's charges are left out where their basins were doubtful, and on a slab with covalent bonds between like atoms, where their signs can mislead. Löwdin's are on another scale, and are too positive by the electrons that their orbitals miss, as their mean shows. Atoms' moments are Hirshfeld's. A slab's gap and edges are those of the whole thin slab at its k-points, surface states and underside included, so they aren't the material's own. Those points omit Γ, so they can overstate even the slab's gap, and serve only to compare states. Where a molecule has no bound empty level, its LUMO is a state of its box. The dipole is the whole cell's, and is positive where its positive end is on top.", "in_order": [{"state": "the surface before the step", "is": "a minimum", "bonded_neighbours_Å": {"Si49": "Si41 2.34, Si48 2.34, Si52 2.40"}, "loewdin_charges_e": {"Si49": 0.04, "mean of all atoms": 0.04}, "moments_muB": {"cell": 1.0, "Si49": 0.6}, "gap_eV": {"r²SCAN+rVV10": 1.1, "HSE06-D3(BJ)": 1.44}, "band_edges_from_the_vacuum_eV": {"r²SCAN+rVV10": {"highest_filled": -6.46, "lowest_empty": -5.36}, "HSE06-D3(BJ)": {"highest_filled": -6.73, "lowest_empty": -5.3}}, "dipole_e_Å": -0.89}, {"state": "the arriving gas", "is": "a molecule of BCl₃", "lengths_Å": {"Cl81–B80": 1.74}, "bonded_neighbours_Å": {"B80": "Cl81 1.74, Cl82 1.74, Cl83 1.74", "Cl81": "B80 1.74"}, "loewdin_charges_e": {"B80": 0.2, "Cl81": 0.01, "mean of all atoms": 0.06}, "homo_lumo_gap_eV": {"r²SCAN+rVV10": 5.6, "HSE06-D3(BJ)": 6.52}}, {"state": "the surface after the step", "is": "a minimum", "lengths_Å": {"Si49–Cl81": 2.06}, "bonded_neighbours_Å": {"Si49": "Cl81 2.06, Si48 2.35, Si41 2.35, Si52 2.42", "Cl81": "Si49 2.06"}, "loewdin_charges_e": {"Si49": 0.36, "Cl81": -0.19, "mean of all atoms": 0.04}, "gap_eV": {"r²SCAN+rVV10": 1.43, "HSE06-D3(BJ)": 1.89}, "band_edges_from_the_vacuum_eV": {"r²SCAN+rVV10": {"highest_filled": -6.66, "lowest_empty": -5.23}, "HSE06-D3(BJ)": {"highest_filled": -7.03, "lowest_empty": -5.14}}, "dipole_e_Å": -0.95}, {"state": "the leaving gas", "is": "a molecule of BCl₂", "bonded_neighbours_Å": {"B80": "Cl83 1.72, Cl82 1.72"}, "loewdin_charges_e": {"B80": 0.08, "mean of all atoms": 0.06}, "moments_muB": {"molecule": 1.0, "B80": 0.74, "Cl82": 0.13, "Cl83": 0.13}, "homo_lumo_gap_eV": {"r²SCAN+rVV10": 2.77, "HSE06-D3(BJ)": 3.63}}]}, "structures": {"about": "Positions in Å of the reacting groups and the atoms that hold them, with the vacuum along +z. The minima and saddles are r²SCAN+rVV10's. The slab is periodic in its plane, so two bonded atoms may be printed a cell apart.", "the surface before the step": "Si41 4.13 6.74 13.73; Si48 1.41 4.02 13.73; Si49 3.23 4.92 14.89; Si52 4.93 3.23 14.93", "the surface after the step": "Si41 4.13 6.74 13.72; Si48 1.42 4.02 13.72; Si49 3.21 4.94 14.93; Si52 4.92 3.23 14.93; Cl81 2.70 5.45 16.86"}, "run_times": ["r²SCAN+rVV10 relaxation, with the learned potential PET-MAD choosing the steps, 4 runs (79 to 80 atoms): 76 to 163 s each on 16 vCPUs (AMD EPYC).", "r²SCAN+rVV10 single point, with a search for lower electronic states, 4 runs (79 to 80 atoms): 69 to 198 s each on 16 vCPUs (AMD EPYC, Intel Xeon).", "search for the step's paths with the learned potential PET-MAD and D3(BJ), 2 runs (83 atoms): 1,589 to 3,294 s each on 16 vCPUs (AMD EPYC, Intel Xeon).", "starts for a second search with the learned potential PET-MAD and D3(BJ), 2 runs (83 atoms): 135 to 149 s each on 8 vCPUs (AMD EPYC, Intel Xeon).", "searches for saddles and their ends with a learned potential, and not DFT, 2 runs (83 atoms): 18 to 51 s each on one shared H100.", "search for the lowest product with the learned potential PET-MAD and D3(BJ) (83 atoms): 72 s on 16 vCPUs (Intel Xeon).", "r²SCAN+rVV10 relaxation of a molecule in the DFT code, with the learned potential PET-MAD choosing the steps, 2 runs (3 to 4 atoms): 28 to 54 s each on 8 vCPUs (AMD EPYC, Intel Xeon).", "r²SCAN+rVV10 single point of a molecule in the DFT code, with a search for lower electronic states, 2 runs (3 to 4 atoms): 29 to 41 s each on 8 vCPUs (AMD EPYC, Intel Xeon).", "first guesses at the step's saddles with the learned potential PET-MAD and D3(BJ) (83 atoms): 280 s on 16 vCPUs (AMD EPYC).", "relaxations with a learned potential, and not DFT (80 atoms): 10 s on one shared H100.", "checks of the proposed structures with the learned potential PET-MAD and D3(BJ) (83 atoms): 22 s on 8 vCPUs (AMD EPYC).", "rev-vdW-DF2 single point of a molecule in the DFT code, with a search for lower electronic states, 2 runs (3 to 4 atoms): 21 to 38 s each on 8 vCPUs (Intel Xeon).", "RPBE single point of a molecule in the DFT code, with a search for lower electronic states, 2 runs (3 to 4 atoms): 13 to 17 s each on 8 vCPUs (AMD EPYC, Intel Xeon).", "HSE06-D3(BJ) single point of a molecule in the DFT code, with a search for lower electronic states, 2 runs (3 to 4 atoms): 32 to 34 s each on 8 vCPUs (AMD EPYC).", "rev-vdW-DF2 single point, with a search for lower electronic states, 2 runs (79 to 80 atoms): 35 to 57 s each on 16 vCPUs (AMD EPYC).", "RPBE single point, with a search for lower electronic states, 2 runs (79 to 80 atoms): 31 to 50 s each on 16 vCPUs (AMD EPYC).", "HSE06-D3(BJ) single point, with a search for lower electronic states, 2 runs (79 to 80 atoms): 13 to 14 s each on one H200.", "r²SCAN+rVV10 force constants by finite differences in the DFT code, 2 runs (79 to 80 atoms): 216 to 1,102 s each on 16 vCPUs (AMD EPYC, Intel Xeon).", "r²SCAN+rVV10 force constants by finite differences in the DFT code, 2 runs (3 to 4 atoms): 108 to 158 s each on 8 vCPUs (AMD EPYC)."]}